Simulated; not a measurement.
{"formula": "Bi2Mg4O9", "space_group": "P-3c1", "property": "infrared spectrum", "method": {"name": "r²SCAN, from the harmonic vibrations at Γ and the Born charges", "program": "dft", "known_error": "In our tests of r²SCAN on 200 measured infrared and Raman lines of 41 crystals, half of the frequencies were within 1.6% and nine in ten within 7%, soft ones worst, but no intensity was compared with a measurement."}, "notes": ["By symmetry, the optical modes are 7A1g + 15Eg, seen in Raman spectra alone; 7A2u + 14Eu, seen in infrared spectra alone; and 7A1u + 8A2g, seen in neither.", "Only a few kinds of bond are examined in naming a mode's motion, so it may also stretch others.", "The lines are at their harmonic, transverse frequencies. Stability away from Γ wasn't calculated. Intensities are areas, averaged over directions and for a mole of the formula as it's written. A relative one has the largest as 100, and is null where symmetry forbids the line. Brackets give the direction of the field that is absorbed. Only the main shares of the kinetic energy are given.", "The values leave out spin–orbit coupling.", "The remaining notes are on the crystal's structure and ground state.", "The gap in r²SCAN is typically 20 to 30% too narrow, by our tests."], "caution": "Some of these results are doubtful; see the notes after them.", "structure": {"cell": {"a": 5.287, "c": 14.23}, "sites": [["Bi", "4c", 0, 0, 0.1406], ["Mg", "4d", "1/3", "2/3", 0.0166], ["Mg", "4d", "1/3", "2/3", 0.3124], ["O", "6f", 0.2966, 0, 0.25], ["O", "12g", 0.0298, 0.3704, 0.9163]], "relaxed_in": "r²SCAN", "starting_structure": "a calculated one from the Alexandria database"}, "values": {"infrared_active_lines": 21, "strongest_line_cm-1": 447, "its_intensity_km_per_mol": 1872, "total_intensity_km_per_mol": 9389, "highest_polar_longitudinal_frequency_cm-1": 651, "lines": [{"frequency_cm-1": 73, "symmetry": "Eu (⊥ c)", "relative_intensity": 0, "raman_active": false, "kinetic_energy": "Bi 71%, O 17%"}, {"frequency_cm-1": 76, "symmetry": "Eg", "relative_intensity": null, "raman_active": true, "kinetic_energy": "Bi 73%, O 17%"}, {"frequency_cm-1": 104, "symmetry": "A2g", "relative_intensity": null, "raman_active": false, "kinetic_energy": "Bi 89%"}, {"frequency_cm-1": 110, "symmetry": "Eg", "relative_intensity": null, "raman_active": true, "kinetic_energy": "Bi 88%"}, {"frequency_cm-1": 162, "symmetry": "A2u (∥ c)", "relative_intensity": 9, "raman_active": false, "kinetic_energy": "Mg 39%, Bi 31%, O 30%"}, {"frequency_cm-1": 172, "symmetry": "A1u", "relative_intensity": null, "raman_active": false, "kinetic_energy": "Bi 68%, O 20%"}, {"frequency_cm-1": 184, "symmetry": "A1g", "relative_intensity": null, "raman_active": true, "kinetic_energy": "Bi 80%, Mg 17%"}, {"frequency_cm-1": 186, "symmetry": "A1u", "relative_intensity": null, "raman_active": false, "kinetic_energy": "Mg 53%, O 25%, Bi 21%"}, {"frequency_cm-1": 221, "symmetry": "A2g", "relative_intensity": null, "raman_active": false, "kinetic_energy": "Mg 84%"}, {"frequency_cm-1": 228, "symmetry": "Eu (⊥ c)", "relative_intensity": 1, "raman_active": false, "kinetic_energy": "Mg 47%, O 43%"}, {"frequency_cm-1": 234, "symmetry": "Eu (⊥ c)", "relative_intensity": 2, "raman_active": false, "kinetic_energy": "Mg 42%, O 41%, Bi 17%"}, {"frequency_cm-1": 242, "symmetry": "A1g", "relative_intensity": null, "raman_active": true, "kinetic_energy": "Mg 70%, O 17%"}, {"frequency_cm-1": 258, "symmetry": "Eg", "relative_intensity": null, "raman_active": true, "kinetic_energy": "O 90%"}, {"frequency_cm-1": 276, "symmetry": "Eg", "relative_intensity": null, "raman_active": true, "kinetic_energy": "O 83%"}, {"frequency_cm-1": 282, "symmetry": "A2g", "relative_intensity": null, "raman_active": false, "kinetic_energy": "Mg 80%, O 20%"}, {"frequency_cm-1": 287, "symmetry": "A2u (∥ c)", "relative_intensity": 74, "raman_active": false, "kinetic_energy": "O 63%, Mg 37%", "motion": "stretches Mg–O"}, {"frequency_cm-1": 295, "symmetry": "Eg", "relative_intensity": null, "raman_active": true, "kinetic_energy": "Mg 61%, O 23%, Bi 15%"}, {"frequency_cm-1": 305, "symmetry": "Eu (⊥ c)", "relative_intensity": 0, "raman_active": false, "kinetic_energy": "Mg 59%, Bi 23%, O 19%"}, {"frequency_cm-1": 315, "symmetry": "A1g", "relative_intensity": null, "raman_active": true, "kinetic_energy": "Mg 85%"}, {"frequency_cm-1": 318, "symmetry": "Eg", "relative_intensity": null, "raman_active": true, "kinetic_energy": "Mg 52%, O 42%"}, {"frequency_cm-1": 319, "symmetry": "Eu (⊥ c)", "relative_intensity": 19, "raman_active": false, "kinetic_energy": "O 69%, Mg 30%"}, {"frequency_cm-1": 324, "symmetry": "Eu (⊥ c)", "relative_intensity": 13, "raman_active": false, "kinetic_energy": "O 52%, Mg 48%"}, {"frequency_cm-1": 335, "symmetry": "Eg", "relative_intensity": null, "raman_active": true, "kinetic_energy": "Mg 53%, O 47%", "motion": "stretches Mg–O"}, {"frequency_cm-1": 339, "symmetry": "A2u (∥ c)", "relative_intensity": 14, "raman_active": false, "kinetic_energy": "Mg 58%, O 42%"}, {"frequency_cm-1": 343, "symmetry": "Eu (⊥ c)", "relative_intensity": 0, "raman_active": false, "kinetic_energy": "Mg 78%, O 18%", "motion": "stretches Mg–O"}, {"frequency_cm-1": 344, "symmetry": "Eg", "relative_intensity": null, "raman_active": true, "kinetic_energy": "Mg 59%, O 40%", "motion": "stretches Mg–O"}, {"frequency_cm-1": 356, "symmetry": "Eu (⊥ c)", "relative_intensity": 48, "raman_active": false, "kinetic_energy": "O 88%", "motion": "stretches Bi–O"}, {"frequency_cm-1": 356, "symmetry": "A2g", "relative_intensity": null, "raman_active": false, "kinetic_energy": "O 88%"}, {"frequency_cm-1": 357, "symmetry": "A1u", "relative_intensity": null, "raman_active": false, "kinetic_energy": "Mg 75%, O 19%", "motion": "stretches Mg–O"}, {"frequency_cm-1": 362, "symmetry": "Eg", "relative_intensity": null, "raman_active": true, "kinetic_energy": "O 52%, Mg 47%"}, {"frequency_cm-1": 377, "symmetry": "A2u (∥ c)", "relative_intensity": 29, "raman_active": false, "kinetic_energy": "O 69%, Mg 30%", "motion": "stretches Mg–O"}, {"frequency_cm-1": 389, "symmetry": "A2g", "relative_intensity": null, "raman_active": false, "kinetic_energy": "O 94%"}, {"frequency_cm-1": 390, "symmetry": "A1g", "relative_intensity": null, "raman_active": true, "kinetic_energy": "O 83%, Mg 16%"}, {"frequency_cm-1": 396, "symmetry": "Eg", "relative_intensity": null, "raman_active": true, "kinetic_energy": "O 62%, Mg 36%", "motion": "stretches Mg–O"}, {"frequency_cm-1": 403, "symmetry": "Eg", "relative_intensity": null, "raman_active": true, "kinetic_energy": "O 58%, Mg 39%", "motion": "stretches Mg–O"}, {"frequency_cm-1": 415, "symmetry": "A1u", "relative_intensity": null, "raman_active": false, "kinetic_energy": "O 70%, Mg 29%"}, {"frequency_cm-1": 416, "symmetry": "Eu (⊥ c)", "relative_intensity": 2, "raman_active": false, "kinetic_energy": "O 82%, Mg 18%", "motion": "stretches Mg–O"}, {"frequency_cm-1": 417, "symmetry": "Eu (⊥ c)", "relative_intensity": 94, "raman_active": false, "kinetic_energy": "O 75%, Mg 24%", "motion": "stretches Mg–O"}, {"frequency_cm-1": 446, "symmetry": "Eg", "relative_intensity": null, "raman_active": true, "kinetic_energy": "O 87%", "motion": "stretches Bi–O and Mg–O"}, {"frequency_cm-1": 447, "symmetry": "Eu (⊥ c)", "relative_intensity": 100, "raman_active": false, "kinetic_energy": "O 85%", "motion": "stretches Mg–O and Bi–O"}, {"frequency_cm-1": 450, "symmetry": "A2u (∥ c)", "relative_intensity": 18, "raman_active": false, "kinetic_energy": "O 95%", "motion": "stretches Mg–O"}, {"frequency_cm-1": 464, "symmetry": "A1g", "relative_intensity": null, "raman_active": true, "kinetic_energy": "O 90%", "motion": "stretches Mg–O"}, {"frequency_cm-1": 469, "symmetry": "A2g", "relative_intensity": null, "raman_active": false, "kinetic_energy": "O 93%", "motion": "stretches Mg–O"}, {"frequency_cm-1": 489, "symmetry": "A1u", "relative_intensity": null, "raman_active": false, "kinetic_energy": "O 86%", "motion": "stretches Mg–O"}, {"frequency_cm-1": 513, "symmetry": "Eu (⊥ c)", "relative_intensity": 0, "raman_active": false, "kinetic_energy": "O 97%", "motion": "stretches Mg–O and Bi–O"}, {"frequency_cm-1": 517, "symmetry": "Eg", "relative_intensity": null, "raman_active": true, "kinetic_energy": "O 96%", "motion": "stretches Mg–O"}, {"frequency_cm-1": 539, "symmetry": "A2u (∥ c)", "relative_intensity": 25, "raman_active": false, "kinetic_energy": "O 89%", "motion": "stretches Bi–O"}, {"frequency_cm-1": 565, "symmetry": "A1g", "relative_intensity": null, "raman_active": true, "kinetic_energy": "O 99%", "motion": "stretches Bi–O"}, {"frequency_cm-1": 566, "symmetry": "A1u", "relative_intensity": null, "raman_active": false, "kinetic_energy": "O 98%", "motion": "stretches Bi–O"}, {"frequency_cm-1": 568, "symmetry": "Eu (⊥ c)", "relative_intensity": 19, "raman_active": false, "kinetic_energy": "O 96%", "motion": "stretches Bi–O"}, {"frequency_cm-1": 574, "symmetry": "Eu (⊥ c)", "relative_intensity": 30, "raman_active": false, "kinetic_energy": "O 96%", "motion": "stretches Bi–O and Mg–O"}, {"frequency_cm-1": 587, "symmetry": "A2g", "relative_intensity": null, "raman_active": false, "kinetic_energy": "O 89%", "motion": "stretches Bi–O and Mg–O"}, {"frequency_cm-1": 605, "symmetry": "A2u (∥ c)", "relative_intensity": 6, "raman_active": false, "kinetic_energy": "O 90%", "motion": "stretches Mg–O and Bi–O"}, {"frequency_cm-1": 612, "symmetry": "Eg", "relative_intensity": null, "raman_active": true, "kinetic_energy": "O 97%", "motion": "stretches Bi–O"}, {"frequency_cm-1": 616, "symmetry": "Eg", "relative_intensity": null, "raman_active": true, "kinetic_energy": "O 97%", "motion": "stretches Bi–O"}, {"frequency_cm-1": 637, "symmetry": "A1g", "relative_intensity": null, "raman_active": true, "kinetic_energy": "O 95%", "motion": "stretches Bi–O"}, {"frequency_cm-1": 642, "symmetry": "A2g", "relative_intensity": null, "raman_active": false, "kinetic_energy": "O 92%", "motion": "stretches Bi–O and Mg–O"}, {"frequency_cm-1": 646, "symmetry": "A1u", "relative_intensity": null, "raman_active": false, "kinetic_energy": "O 82%, Mg 15%", "motion": "stretches Mg–O and Bi–O"}]}, "ground_state": {"method": "r²SCAN", "program": "dft", "energy_above_hull_meV_per_atom": 0, "magnetic_order": "none"}, "notes_on_the_results": {"notes": ["The second strongest line, at 417 cm⁻¹, is 94% as strong as the strongest, so a small error could make them change places.", "The Born charges, as means over directions and each element's atoms, are 4.22 for Bi, 2.25 for Mg and −1.94 for O. A line's dipole needn't follow from the mean Born charges, since their principal values run from 1.56 to 2.77 for Mg and from −2.49 to −1.41 for O."]}, "run_times": {"this_property": ["r²SCAN DFPT Γ-point phonons, permittivity and Born charges with their ground state (30 atoms, 50 k-points, further k-points of its own for the field's response): 2.0 min on 16 vCPUs (AMD EPYC)."]}}